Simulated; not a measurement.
{"formula": "CuC3H6S3I", "space_group": "P-1", "property": "band gap under pressure", "method": {"name": "r²SCAN+rVV10, from cells of slightly less and more volume with the shape and atoms relaxed, at 0 K", "program": "dft", "known_error": "In our tests of r²SCAN on nine mostly stiff crystals without moments, the gap's dE/d ln V was on average 1.0 eV from the measured one and its dE/dP 7 meV per GPa, though a soft crystal's error per GPa can be many times that."}, "notes": ["Its molecules, chains or layers are only weakly bound to one another, so the modulus, and any slope per GPa, is rough.", "The slopes leave out spin–orbit coupling, which can change them.", "The remaining notes are on the crystal's structure and ground state.", "r²SCAN binds monovalent Cu in halides too weakly against divalent Cu and the metal, by 0.3 to 0.5 eV for each Cu atom in our tests against measurement. So it makes the real CuCl, CuBr and CuI unstable, and halides with less Cu too stable.", "r²SCAN+rVV10 puts Cu's and Ag's filled d levels too high, so such a compound's gap is typically 0.6 to 1.1 eV too narrow, and can close."], "caution": "Some of these results are doubtful; see the notes after them.", "structure": {"cell": {"a": 4.09, "b": 9.828, "c": 10.768, "alpha": 79.69, "beta": 77.7, "gamma": 77.94}, "sites": [["Cu", "2i", 0.234, 0.0608, 0.0812], ["C", "2i", 0.1052, 0.3051, 0.2614], ["C", "2i", 0.1448, 0.7538, 0.4768], ["C", "2i", 0.3496, 0.5516, 0.1715], ["H", "2i", 0.084, 0.2674, 0.5471], ["H", "2i", 0.1804, 0.5864, 0.1019], ["H", "2i", 0.2413, 0.836, 0.4046], ["H", "2i", 0.3395, 0.659, 0.4799], ["H", "2i", 0.4065, 0.6429, 0.2018], ["H", "2i", 0.417, 0.514, 0.8697], ["S", "2i", 0.0522, 0.8246, 0.6263], ["S", "2i", 0.1461, 0.4557, 0.3149], ["S", "2i", 0.2104, 0.2803, 0.1077], ["I", "2i", 0.2434, 0.0923, 0.8272]], "relaxed_in": "r²SCAN+rVV10", "starting_structure": "a measured one from the Crystallography Open Database"}, "values": {"gap_slope_with_pressure_meV_per_GPa": -44.2, "gap_slope_with_log_volume_eV": 0.62, "least_direct_gap_slope_with_log_volume_eV": 0.99, "hydrostatic_bulk_modulus_GPa": 14.0}, "ground_state": {"method": "r²SCAN+rVV10", "program": "dft", "energy_above_hull_meV_per_atom": 90, "band_gap_eV": 1.32, "band_gap_with_spin_orbit_eV": 1.27, "magnetic_order": "none"}, "notes_on_the_results": {"notes": ["With 2% less and more volume (steps of 0.02 in ln V), and the shape and atoms relaxed, the pressure changes by +0.30 and −0.26 GPa, which is a bulk modulus of 14.0 GPa. Each 1% of volume changes a by 0.32%, b by 0.33% and c by 0.33%, and the angles too.", "The r²SCAN+rVV10 gap changes by −14 meV when squeezed and by +11 meV when stretched, so dE/d ln V is 0.62 eV and dE/dP is −44.2 meV per GPa.", "The least direct gap changes by −20 meV when squeezed and by +20 meV when stretched, so its dE/d ln V is 0.99 eV and its dE/dP is −71.2 meV per GPa.", "A slope of under 1 eV in the volume is within the method's error, so even its sign is unsure.", "The remaining notes are on the crystal's structure and ground state.", "Its volume ends 6% smaller than in the measured structure from which it began. The calculation leaves out thermal and zero-point expansion."]}, "run_times": {"this_property": ["r²SCAN+rVV10 relaxation in a fixed cell, 11 runs (28 atoms, 108 k-points): from 20 s (1 step) to 66 s (8 steps) on 16 vCPUs (AMD EPYC), summing to 8.6 min.", "r²SCAN+rVV10 single point with band energies, 3 runs (28 atoms, 24 k-points): from 12 s to 13 s (both of those: bands at 45 k-points) on 16 vCPUs (AMD EPYC), summing to 37 s.", "Together these used 2.5 vCPU-hours."]}}